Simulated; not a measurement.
{"series": "Responses to fields and strains: AlN with 8 X on cation sites and 8 Gd on cation sites, in a cell of 48 formula units, stress-free", "what_changes": "the element X", "about": "These values are gathered from the members' own records, and the series may have further members that aren't given here. A pair of members is compared in the methods that have both. The methods disagree on it if two put it in opposite orders, each by more than any stated margin, and it's otherwise too close to tell if one is within that margin. Signs are counted likewise. A percentage is null where the mean size is within the margin. Agreement between methods doesn't show that they're right.", "quantities": [{"quantity": "the wurtzite phase's static permittivity along c", "methods_and_checks": ["DFT, for one domain at 0 K, from structures that the learned potential PET-MAD proposed. Each functional has its own relaxations. Against measurements, the static permittivity of stress-free cells in r²SCAN+rVV10 had errors of −35 to +15% (9 values) in AlN and its alloys."], "members": [{"member": "B", "r²SCAN+rVV10": 13.4, "r²SCAN": 13.62, "PBEsol": 14.36, "LDA": 14.02, "HSE06": 13.14}, {"member": "In", "r²SCAN+rVV10": 11.81, "r²SCAN": 11.88, "PBEsol": 12.55, "LDA": 12.21, "HSE06": 11.65}, {"member": "Ga", "r²SCAN+rVV10": 11.58, "r²SCAN": 11.63, "PBEsol": 12.32, "LDA": 12.03, "HSE06": 11.47}], "agreement": {"margin": 0.05, "all methods": {"on_each_member's_sign": {"agree": 3, "disagree": 0}, "on_each_pair's_order": {"agree": 3, "disagree": 0}}, "r²SCAN against r²SCAN+rVV10": {"on_each_member's_sign": {"agree": 3, "disagree": 0}, "on_each_pair's_order": {"agree": 3, "disagree": 0}, "mean_difference": 0.113, "mean_absolute_difference_as_percent_of_the_mean_size": 0.9, "mean_absolute_difference_in_changes_between_members_as_percent_of_their_mean_size": 9.3}, "PBEsol against r²SCAN+rVV10": {"on_each_member's_sign": {"agree": 3, "disagree": 0}, "on_each_pair's_order": {"agree": 3, "disagree": 0}, "mean_difference": 0.813, "mean_absolute_difference_as_percent_of_the_mean_size": 6.6, "mean_absolute_difference_in_changes_between_members_as_percent_of_their_mean_size": 12.1}, "LDA against r²SCAN+rVV10": {"on_each_member's_sign": {"agree": 3, "disagree": 0}, "on_each_pair's_order": {"agree": 3, "disagree": 0}, "mean_difference": 0.49, "mean_absolute_difference_as_percent_of_the_mean_size": 4.0, "mean_absolute_difference_in_changes_between_members_as_percent_of_their_mean_size": 12.1}, "HSE06 against r²SCAN+rVV10": {"on_each_member's_sign": {"agree": 3, "disagree": 0}, "on_each_pair's_order": {"agree": 3, "disagree": 0}, "mean_difference": -0.177, "mean_absolute_difference_as_percent_of_the_mean_size": 1.4, "mean_absolute_difference_in_changes_between_members_as_percent_of_their_mean_size": 8.2}}}, {"quantity": "the wurtzite phase's e33, in C/m²", "methods_and_checks": ["DFT, for one domain at 0 K, from structures that the learned potential PET-MAD proposed. Each functional has its own relaxations. Against measurements, the constants e of stress-free cells in r²SCAN+rVV10 had errors of −13 to +24% (14 values) in AlN and its alloys."], "members": [{"member": "B", "r²SCAN+rVV10": 1.61, "r²SCAN": 1.49, "PBEsol": 1.82, "LDA": 1.89, "HSE06": 1.66}, {"member": "In", "r²SCAN+rVV10": 1.52, "r²SCAN": 1.46, "PBEsol": 1.56, "LDA": 1.62, "HSE06": 1.51}, {"member": "Ga", "r²SCAN+rVV10": 1.49, "r²SCAN": 1.44, "PBEsol": 1.58, "LDA": 1.64, "HSE06": 1.51}], "agreement": {"margin": 0.015, "all methods": {"on_each_member's_sign": {"agree": 3, "disagree": 0}, "on_each_pair's_order": {"agree": 2, "disagree": 1}}, "r²SCAN against r²SCAN+rVV10": {"on_each_member's_sign": {"agree": 3, "disagree": 0}, "on_each_pair's_order": {"agree": 3, "disagree": 0}, "mean_difference": -0.0767, "mean_absolute_difference_as_percent_of_the_mean_size": 5.0, "mean_absolute_difference_in_changes_between_members_as_percent_of_their_mean_size": 58.3}, "PBEsol against r²SCAN+rVV10": {"on_each_member's_sign": {"agree": 3, "disagree": 0}, "on_each_pair's_order": {"agree": 2, "disagree": 1}, "mean_difference": 0.113, "mean_absolute_difference_as_percent_of_the_mean_size": 7.4, "mean_absolute_difference_in_changes_between_members_as_percent_of_their_mean_size": 141.7}, "LDA against r²SCAN+rVV10": {"on_each_member's_sign": {"agree": 3, "disagree": 0}, "on_each_pair's_order": {"agree": 2, "disagree": 1}, "mean_difference": 0.177, "mean_absolute_difference_as_percent_of_the_mean_size": 11.5, "mean_absolute_difference_in_changes_between_members_as_percent_of_their_mean_size": 150.0}, "HSE06 against r²SCAN+rVV10": {"on_each_member's_sign": {"agree": 3, "disagree": 0}, "on_each_pair's_order": {"agree": 2, "disagree": 0, "too_close_to_tell": 1}, "mean_difference": 0.02, "mean_absolute_difference_as_percent_of_the_mean_size": 1.7, "mean_absolute_difference_in_changes_between_members_as_percent_of_their_mean_size": 50.0}}}, {"quantity": "the wurtzite phase's d33 with its plane clamped, in pm/V", "methods_and_checks": ["DFT, for one domain at 0 K, from structures that the learned potential PET-MAD proposed. Each functional has its own relaxations. Against measurements, the constants d of stress-free cells in r²SCAN+rVV10 had errors of −22 to +28% (9 values) in AlN and its alloys."], "members": [{"member": "B", "r²SCAN+rVV10": 5.65, "r²SCAN": 5.43, "PBEsol": 6.69, "LDA": 6.54, "HSE06": 5.9}, {"member": "In", "r²SCAN+rVV10": 5.38, "r²SCAN": 5.23, "PBEsol": 5.94, "LDA": 5.85, "HSE06": 5.4}, {"member": "Ga", "r²SCAN+rVV10": 4.92, "r²SCAN": 4.78, "PBEsol": 5.66, "LDA": 5.58, "HSE06": 5.03}], "agreement": {"margin": 0.05, "all methods": {"on_each_member's_sign": {"agree": 3, "disagree": 0}, "on_each_pair's_order": {"agree": 3, "disagree": 0}}, "r²SCAN against r²SCAN+rVV10": {"on_each_member's_sign": {"agree": 3, "disagree": 0}, "on_each_pair's_order": {"agree": 3, "disagree": 0}, "mean_difference": -0.17, "mean_absolute_difference_as_percent_of_the_mean_size": 3.2, "mean_absolute_difference_in_changes_between_members_as_percent_of_their_mean_size": 11.0}, "PBEsol against r²SCAN+rVV10": {"on_each_member's_sign": {"agree": 3, "disagree": 0}, "on_each_pair's_order": {"agree": 3, "disagree": 0}, "mean_difference": 0.78, "mean_absolute_difference_as_percent_of_the_mean_size": 14.7, "mean_absolute_difference_in_changes_between_members_as_percent_of_their_mean_size": 65.8}, "LDA against r²SCAN+rVV10": {"on_each_member's_sign": {"agree": 3, "disagree": 0}, "on_each_pair's_order": {"agree": 3, "disagree": 0}, "mean_difference": 0.673, "mean_absolute_difference_as_percent_of_the_mean_size": 12.7, "mean_absolute_difference_in_changes_between_members_as_percent_of_their_mean_size": 57.5}, "HSE06 against r²SCAN+rVV10": {"on_each_member's_sign": {"agree": 3, "disagree": 0}, "on_each_pair's_order": {"agree": 3, "disagree": 0}, "mean_difference": 0.127, "mean_absolute_difference_as_percent_of_the_mean_size": 2.4, "mean_absolute_difference_in_changes_between_members_as_percent_of_their_mean_size": 31.5}}}, {"quantity": "the wurtzite phase's thickness coupling kt², in %", "methods_and_checks": ["DFT, for one domain at 0 K, from structures that the learned potential PET-MAD proposed. Each functional has its own relaxations. Against measurements, the coupling of stress-free cells in r²SCAN+rVV10 had errors of −4 to +94% (7 values) in AlN and its alloys."], "members": [{"member": "B", "r²SCAN+rVV10": 7.1, "r²SCAN": 6.3, "PBEsol": 8.8, "LDA": 9.1, "HSE06": 7.8}, {"member": "In", "r²SCAN+rVV10": 7.2, "r²SCAN": 6.8, "PBEsol": 7.7, "LDA": 8.1, "HSE06": 7.3}, {"member": "Ga", "r²SCAN+rVV10": 6.7, "r²SCAN": 6.3, "PBEsol": 7.6, "LDA": 7.9, "HSE06": 6.9}], "agreement": {"margin": 0.15, "all methods": {"on_each_member's_sign": {"agree": 3, "disagree": 0}, "on_each_pair's_order": {"agree": 0, "disagree": 1, "too_close_to_tell": 2}}, "r²SCAN against r²SCAN+rVV10": {"on_each_member's_sign": {"agree": 3, "disagree": 0}, "on_each_pair's_order": {"agree": 1, "disagree": 0, "too_close_to_tell": 2}, "mean_difference": -0.533, "mean_absolute_difference_as_percent_of_the_mean_size": 7.6, "mean_absolute_difference_in_changes_between_members_as_percent_of_their_mean_size": 80.0}, "PBEsol against r²SCAN+rVV10": {"on_each_member's_sign": {"agree": 3, "disagree": 0}, "on_each_pair's_order": {"agree": 1, "disagree": 0, "too_close_to_tell": 2}, "mean_difference": 1.03, "mean_absolute_difference_as_percent_of_the_mean_size": 14.8, "mean_absolute_difference_in_changes_between_members_as_percent_of_their_mean_size": 240.0}, "LDA against r²SCAN+rVV10": {"on_each_member's_sign": {"agree": 3, "disagree": 0}, "on_each_pair's_order": {"agree": 2, "disagree": 0, "too_close_to_tell": 1}, "mean_difference": 1.37, "mean_absolute_difference_as_percent_of_the_mean_size": 19.5, "mean_absolute_difference_in_changes_between_members_as_percent_of_their_mean_size": 220.0}, "HSE06 against r²SCAN+rVV10": {"on_each_member's_sign": {"agree": 3, "disagree": 0}, "on_each_pair's_order": {"agree": 2, "disagree": 0, "too_close_to_tell": 1}, "mean_difference": 0.333, "mean_absolute_difference_as_percent_of_the_mean_size": 4.8, "mean_absolute_difference_in_changes_between_members_as_percent_of_their_mean_size": 120.0}}}, {"quantity": "the wurtzite phase's C33, in GPa", "methods_and_checks": ["DFT, for one domain at 0 K, from structures that the learned potential PET-MAD proposed. Each functional has its own relaxations. Against measurements, the stiffness of stress-free cells in r²SCAN+rVV10 had errors of −16 to +14% (19 values) in AlN and its alloys."], "members": [{"member": "B", "r²SCAN+rVV10": 285.0, "r²SCAN": 275.0, "PBEsol": 273.0, "LDA": 289.0, "HSE06": 281.0}, {"member": "In", "r²SCAN+rVV10": 282.0, "r²SCAN": 280.0, "PBEsol": 263.0, "LDA": 277.0, "HSE06": 280.0}, {"member": "Ga", "r²SCAN+rVV10": 303.0, "r²SCAN": 301.0, "PBEsol": 279.0, "LDA": 294.0, "HSE06": 300.0}], "agreement": {"margin": 1.5, "all methods": {"on_each_member's_sign": {"agree": 3, "disagree": 0}, "on_each_pair's_order": {"agree": 2, "disagree": 1}}, "r²SCAN against r²SCAN+rVV10": {"on_each_member's_sign": {"agree": 3, "disagree": 0}, "on_each_pair's_order": {"agree": 2, "disagree": 1}, "mean_difference": -4.67, "mean_absolute_difference_as_percent_of_the_mean_size": 1.6, "mean_absolute_difference_in_changes_between_members_as_percent_of_their_mean_size": 38.1}, "PBEsol against r²SCAN+rVV10": {"on_each_member's_sign": {"agree": 3, "disagree": 0}, "on_each_pair's_order": {"agree": 3, "disagree": 0}, "mean_difference": -18.3, "mean_absolute_difference_as_percent_of_the_mean_size": 6.3, "mean_absolute_difference_in_changes_between_members_as_percent_of_their_mean_size": 57.1}, "LDA against r²SCAN+rVV10": {"on_each_member's_sign": {"agree": 3, "disagree": 0}, "on_each_pair's_order": {"agree": 3, "disagree": 0}, "mean_difference": -3.33, "mean_absolute_difference_as_percent_of_the_mean_size": 2.1, "mean_absolute_difference_in_changes_between_members_as_percent_of_their_mean_size": 61.9}, "HSE06 against r²SCAN+rVV10": {"on_each_member's_sign": {"agree": 3, "disagree": 0}, "on_each_pair's_order": {"agree": 2, "disagree": 0, "too_close_to_tell": 1}, "mean_difference": -3.0, "mean_absolute_difference_as_percent_of_the_mean_size": 1.0, "mean_absolute_difference_in_changes_between_members_as_percent_of_their_mean_size": 9.5}}}]}